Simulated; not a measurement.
{"formula": "YAlF6", "space_group": "Fm-3m", "property": "point defect", "of": {"defect": "F vacancy"}, "method": {"name": "HSE06 supercell at one k-point, with the atoms held where r²SCAN left them after a search in PBEsol, and corrected for its size", "program": "VASP 6.6.1, with our DFT code for the band gap and the permittivities, and pydefect 0.10.1 for the correction", "known_error": "Seven anion vacancies' levels were 0.5 eV from measured ones on average."}, "notes": ["The remaining notes are on the crystal's structure and ground state.", "The gap of a halide in r²SCAN is typically 25 to 35% too narrow, by our tests."], "caution": "Some of these results are doubtful; see the notes after them.", "structure": {"cell": {"a": 7.949}, "sites": [["Y", "4a", 0, 0, 0], ["Al", "4b", 0.5, 0.5, 0.5], ["F", "24e", 0.273, 0, 0]], "relaxed_in": "r²SCAN", "starting_structure": "a calculated one from the Alexandria database"}, "values": {"host_band_gap_eV": 9.56, "stable_charges": [1, 0, -1], "transition_levels": [{"charges": "+1/0", "above_valence_band_eV": 7.23, "below_conduction_band_eV": 2.34}, {"charges": "0/-1", "above_valence_band_eV": 8.16, "below_conduction_band_eV": 1.41}]}, "ground_state": {"method": "r²SCAN", "program": "our DFT code", "energy_above_hull_meV_per_atom": 43, "magnetic_order": "none"}, "notes_on_the_results": {"notes": ["Charges from +1 to −3 were calculated, in a supercell of 48 atoms whose images lie 9.7 Å apart. There, at one mean-value k-point, away from Γ, VASP relaxed 15 defect structures with PBEsol, and then, with r²SCAN, the best at each charge that the defect held. A relaxation stops, often at its first step in the second functional, once it is predicted to gain under 4 meV more in the first or 8 meV in the second, and that gain is counted. One that runs out of steps may have up to 50 meV left. The size correction (after Kumagai and Oba) uses a static permittivity of 5.1.", "VASP then ran HSE06 on three of the defect's structures and on the perfect cell, with the atoms held. Those are the states that were stable in r²SCAN or might become so, and the hybrid hasn't tested any other charge. The valence-band top is the perfect cell's highest level, moved by r²SCAN's step from its k-point to the true top, and the gap of 9.6 eV is HSE06's by our DFT code.", "As the Fermi level rises through the gap, the defect's charge goes from +1 to 0, then −1. (+1/0) lies 7.23 eV above the valence-band top and 2.34 eV below the conduction-band bottom. (0/−1) lies 8.16 eV above the valence-band top and 1.41 eV below the conduction-band bottom.", "Counting from the valence-band top, the study from r²SCAN's energies, in the same gap, has (+1/0) at 7.08 eV; (0/−1) at 8.26 eV.", "At a charge of +1, its nearest Al (at first 1.80 Å away) moves about 0.15 Å outwards, and its nearest Y (at first 2.17 Å away) moves about 0.15 Å outwards. At a charge of 0, with one unpaired electron and 72% of the atoms' spin on one Y and one Al, its nearest Al (at first 1.80 Å away) moves about 0.05 Å inwards, and its nearest Y (at first 2.17 Å away) moves about 0.05 Å inwards. At a charge of −1, its nearest Al (at first 1.80 Å away) moves about 0.65 Å inwards, and its nearest Y (at first 2.17 Å away) moves about 0.15 Å inwards.", "HSE06 often makes so wide a gap too narrow, by a few tenths of an eV or, in the widest, by over 2 eV, so levels may lie further from one edge or both than is given, and one just inside the true gap may be missed."]}, "run_times": {"this_property": ["Our DFT code, r²SCAN single point (8 atoms, 4×4×4 k-mesh): 6 s on 4 vCPUs (Intel Xeon).", "Our DFT code, HSE06 single point (8 atoms, 4×4×4 k-mesh): 13 s on 16 vCPUs (Intel Xeon).", "Our DFT code, r²SCAN single point with band energies (8 atoms, 5×5×5 k-mesh, bands at 4 k-points): 6 s on 4 vCPUs (Intel Xeon).", "Our DFT code, r²SCAN DFPT Γ-point phonons, permittivity and Born charges with their ground state (8 atoms, 4×4×4 k-mesh, further k-points of its own for the field's response): 30 s on 4 vCPUs (Intel Xeon).", "pydefect, finite-size charge corrections, 19 runs: 2 to 4 s each on 4 vCPUs (AMD EPYC), summing to 50 s.", "Its runs, timed or not, include those on the perfect crystal, and the semilocal search for the defect's structures."]}}